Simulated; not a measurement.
{"formula": "Am2O2Br", "space_group": "C2/m", "property": "orbital make-up of the electronic states", "method": {"name": "r²SCAN, with Löwdin's projections of the states", "program": "our DFT code", "known_error": "In our tests on 61 crystals, our DFT code and VASP agreed within 0.05 eV on a centre and 1 point on a share nine times in ten, but another choice of orbitals often changes a share by 10 to 60% of itself, and typically moves a centre by 0.1 eV, or by 0.3 for an early metal's d and 0.7 for a metal's p."}, "notes": ["Our DFT code projects the states on free atoms' orbitals, made orthogonal by Löwdin's method, and our own script averages over energy, so counts and shares are approximate.", "A shell's centre is the mean energy of the middle 80% of its filled states, over all its element's atoms, and its marks are the means around their 10% and 90% points. Its count includes its share of the bonds, so a formally empty shell has one too.", "What a shell has below the lowest energy that is counted, as in the 2s bands of N, O and F, is left out, so its count can be short.", "Energies are from the Fermi level, and states are counted down to −12 eV. A shell may have gaps between its marks, so its centre is a mean and needn't be a level. Weight in a distant band can pull a mark far out, and the centre too.", "In reality the 5f states of Am are much changed by spin–orbit coupling and by correlation, which are left out, so their figures are only a rough guide.", "Densities of states are of both spins, and are converged to about 5%, except beside narrow peaks and in dips. Those at the Fermi level are averaged over about 0.1 eV, so beside a steep edge they take in its tail.", "The rest of the states lies in shells that aren't named, such as most elements' outer s, or in no orbital, as between the atoms. Most metals' empty p shells aren't projected on, so their neighbours' counts and shares take in part of that weight.", "The d shell of Am is wide enough to take in part of the neighbours' states, so its weight in the filled states and at the Fermi level can be too high.", "These states are calculated without spin–orbit coupling, which would split Br 4p.", "The remaining notes are on the crystal's structure and ground state.", "Nearly all the compounds of Am from which the hull is built are copies of like elements' compounds, so a missing competing phase is likelier than usual.", "A partly filled 5f shell has several states in r²SCAN, and a calculation can end in one that is up to 0.1 eV per atom above the lowest, with another gap and another ranking of the magnetic orders. In our tests, r²SCAN's volumes for metals with moments on americium ran from 4 to 15% too large. In our tests against measurement, r²SCAN bound trivalent americium too weakly, by about 0.8 eV for each Am atom, and tetravalent by 0.4. So it can make americium divalent where it really isn't.", "The ground state's moments on americium are the spins alone, without the orbital moments that spin–orbit coupling brings. In trivalent americium, the usual kind, the orbital moment cancels the spin, so americium may really have no moment.", "DFT can miss strong correlation in the 5f bands of americium, so the real states at the Fermi level may be quite different.", "Without a U, r²SCAN can turn an insulating oxide or halide with moments into a metal.", "r²SCAN can give a metal moments that are too large, or that the real one lacks, and can choose the wrong order."], "caution": "The crystal's structure or ground state is in some doubt; see the notes after the results.", "values": {"filled_shells": {"Am 6d": {"electrons_per_atom": 1.1, "centre_eV": -4.95, "lower_mark_eV": -6.0, "upper_mark_eV": -2.0}, "Am 5f": {"electrons_per_atom": 6.5, "centre_eV": -0.65, "lower_mark_eV": -1.9, "upper_mark_eV": -0.2}, "O 2p": {"electrons_per_atom": 4.7, "centre_eV": -4.66, "lower_mark_eV": -5.7, "upper_mark_eV": -3.8}, "Br 4p": {"electrons_per_atom": 5.3, "centre_eV": -5.06, "lower_mark_eV": -6.0, "upper_mark_eV": -4.2}}, "states_at_the_fermi_level_per_eV_per_atom": 0.52, "mean_states_per_eV_per_atom_in_ranges_from_the_fermi_level": {"−1.5 to 0 eV": 1.73, "−0.3 to 0 eV": 1.37, "0 to 0.3 eV": 0.53, "0 to 1.5 eV": 0.17}, "shares_at_the_fermi_level_percent": {"Am 5f": 87, "O 2p": 6, "Am 6d": 5, "Br 4p": 1, "the rest": 2}, "states_at_the_fermi_level_per_eV_per_atom_of_its_element": {"Am 6d": 0.062, "Am 5f": 1.13, "O 2p": 0.072, "Br 4p": 0.026}}, "structure": {"cell": {"a": 12.902, "b": 3.959, "c": 9.73, "beta": 122.3}, "sites": [["Am", "4i", 0.0378, 0, 0.3019], ["Am", "4i", 0.3378, 0, 0.9371], ["O", "4i", 0.1516, 0, 0.9293], ["O", "4i", 0.4561, 0, 0.8204], ["Br", "4i", 0.3298, 0, 0.3773]], "relaxed_in": "r²SCAN", "starting_structure": "a guess, made by putting other elements into another crystal's structure, with its cell estimated from like compounds, by learned potentials and a fit to DFT's volumes"}, "ground_state": {"method": "r²SCAN", "program": "our DFT code", "energy_above_hull_meV_per_atom": 0, "magnetic_order": "ferromagnetic", "kind_of_order_is_decided_in_this_method": false}, "notes_on_the_results": {"notes": ["Within 1.5 eV of the Fermi level the density of states, per eV and atom and averaged over about 0.1 eV, is highest (3.87) at −0.55 eV. It stays above half of that from −0.83 to −0.33 eV. Unaveraged, it is under 0.002, as in a gap or a very light band, from about +0.39 to +0.64 eV.", "The remaining notes are on the crystal's structure and ground state.", "The magnetic order is undecided, since the lowest states are too close to rank with confidence.", "Spin–orbit coupling takes the ground state's density of states at the Fermi level from 0.52 to 0.92 per eV per atom. So large a change may come from a sharp peak, and is then unreliable."]}, "run_times": {"this_property": ["Our DFT code, r²SCAN single point with density of states (10 atoms, 10×10×10 k-mesh, 18×18×18 k-mesh for the density of states, spin-polarised): 2.8 min on 16 vCPUs (AMD EPYC)."]}}